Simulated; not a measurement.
{"formula": "CsBeUS4", "space_group": "P2_1/m", "property": "Bader charges", "method": {"name": "r²SCAN+rVV10, with Bader's analysis of the density", "program": "our DFT code", "known_error": "In our tests on over 100 crystals, our DFT code's and VASP's mean charges of an element differed by 0.01 e in the median, and by about 0.3 e at most, in perchlorates, where our DFT code's match a calculation with all the electrons."}, "notes": ["Sites are numbered by element in the order of the structure's list, and are given only where an element's atoms differ by 0.05 e or more.", "A Bader charge is not an oxidation state: in a salt it's usually smaller, and in an alloy it also counts how the atoms share the space.", "Our own script averages the atoms' charges, and gives any maximum of the density on a bond between two like atoms of a non-metal or metalloid to those atoms.", "The values leave out spin–orbit coupling.", "The remaining notes are on the crystal's structure and ground state.", "A partly filled 5f shell has several states in r²SCAN, and a calculation can end in one that is up to 0.1 eV per atom above the lowest, with another gap and another ranking of the magnetic orders.", "The ground state's moments on uranium are the spins alone, without the orbital moments that spin–orbit coupling brings. The real moments on uranium, and their order, may be quite different, or they may vanish.", "r²SCAN puts the filled 5f levels of uranium too high and the empty ones too low, so the real gap may be much wider than r²SCAN's.", "The ground state's two gaps alone don't show whether spin–orbit coupling has inverted the bands.", "r²SCAN+rVV10 can choose the wrong magnetic order, or give one to a crystal that really has none."], "values": {"mean_charges_e": {"Cs": 0.83, "Be": 1.66, "U": 2.2, "S": -1.17}, "charges_of_unlike_sites_e": {"S1": -1.15, "S2": -1.21, "S3": -1.17}, "mean_basin_volumes_Å3": {"Cs": 36.4, "Be": 1.9, "U": 18.2, "S": 28.2}}, "structure": {"cell": {"a": 6.091, "b": 6.349, "c": 9.208, "beta": 107.97}, "sites": [["Cs", "2e", 0.2022, 0.25, 0.4477], ["Be", "2e", 0.1302, 0.25, 0.8431], ["U", "2e", 0.6896, 0.25, 0.9484], ["S", "2e", 0.1329, 0.25, 0.0703], ["S", "2e", 0.7926, 0.25, 0.698], ["S", "4f", 0.3294, 0.5041, 0.8096]], "relaxed_in": "r²SCAN+rVV10", "starting_structure": "a calculated one from the Alexandria database"}, "ground_state": {"method": "r²SCAN+rVV10", "program": "our DFT code", "energy_above_hull_meV_per_atom": 45, "magnetic_order": "antiferromagnetic"}, "run_times": {"this_property": ["Our DFT code, r²SCAN+rVV10 single point with Bader charges (28 atoms, 60 k-points, spin-polarised): 3.7 min on 16 vCPUs (Intel Xeon)."]}}